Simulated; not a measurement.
{"material": "amorphous B₀.₇Y₀.₃O₁.₅ on 4H-SiC", "family": "amorphous insulators on GaN and silicon carbide", "design": {"channel": "4H-SiC", "host": "B", "guest": "Y", "share": 0.3, "nitrogen": 0}, "what": "one cell of amorphous B₀.₇Y₀.₃O₁.₅", "formula": "Y15B35O75", "method": "Quenched from the melt with the learned potential PET-MAD, which also gave the vibrations, and relaxed with its cell in r²SCAN (our DFT code). The gap with vibrations is from one snapshot, so its difference from the gap at rest is noisy. A gap is at Γ. It passes over one filled level for every 20 anions, and up to as many empty ones that are spread over fewer than ten atoms. The optical permittivity is from r²SCAN in VASP.", "check_against_measurements": {"summary": "Barriers for holes were compared with 18 photoemission values from three groups, mostly of simple oxides on GaN. A change of insulator within one group's values was 0.63 eV off, against 1.03 eV for predicting no change, but among the metal oxides alone it was hardly better than predicting no change. Barriers for electrons failed the same check (1.6 eV off, no better than no change), and oxynitrides, the interface's own dipole and the other properties are unchecked.", "properties": {"barrier for holes": {"bar": "missed, with an error in a change of 0.63 eV, where 0.5 was allowed and predicting no change gives 1.03", "least_change_taken_as_resolved": "0.65 eV"}}, "failed": {"barrier for electrons": "an error in a change of 1.63 eV, against a bar of 0.50 and 1.60 for predicting no change"}}, "known_limit": "Against 12 measured cases on GaN and SiC, ten of this method's conduction edges were within about 0.8 eV, as often high as low. MgO's was about 3 eV too low, and that of an oxide of Al and Ti 1.5 eV too high. So a change in the barrier for electrons between insulators was no better than predicting none.", "caveats": ["By our own rule, a cell is partly crystallised if its cations' strongest Bragg peak is over half a perfect crystal's. Glassy ones have 0.15 to 0.4 of it, and some lie between.", "The hybrid's gaps of these glasses can miss those of real films by about 2 eV either way. Silica's is 9.9 eV against a measured 8.9 (Afanas'ev and Stesmans, 2000), and MgO's barriers on GaN are 2.3 eV for holes and 0.1 for electrons, against a measured 1.2 and 2.8 (Supardan and colleagues, 2019)."], "quench_ps": 14.7, "partly_crystallised": false, "density_g_cm3": 3.015, "optical_permittivity_zz": 2.658, "gap_ev": {"r2scan": 5.185, "hse06": 6.321, "dielectric_dependent_pbe0": 8.304, "dielectric_dependent_pbe0_with_vibrations": 8.173}, "cations": {"B": {"anions_around": 3.0, "median_bond_angstrom": 1.373}, "Y": {"anions_around": 6.867, "median_bond_angstrom": 2.323}}, "largest_force_left_ev_angstrom": 0.03, "structure_from_learned_potential": {"lattice_angstrom": [[11.766, 0.0, 0.0], [0.0, 11.766, 0.0], [0.0, 0.0, 11.766]], "sites_fractional": [["B", 0.9505, 0.9552, 0.3851], ["O", 0.3054, 0.2388, 0.9964], ["O", 0.1546, 0.1169, 0.9341], ["O", 0.8381, 0.977, 0.0879], ["B", 0.3548, 0.2616, 0.8921], ["B", 0.4621, 0.5214, 0.1683], ["O", 0.6029, 0.871, 0.0797], ["Y", 0.4206, 0.7086, 0.3879], ["B", 0.6131, 0.0482, 0.3331], ["B", 0.0323, 0.5046, 0.5118], ["Y", 0.7427, 0.865, 0.221], ["O", 0.9082, 0.081, 0.8691], ["O", 0.2712, 0.8083, 0.0167], ["O", 0.4433, 0.6141, 0.5555], ["O", 0.3237, 0.9712, 0.8281], ["B", 0.4498, 0.0604, 0.1904], ["B", 0.7757, 0.3648, 0.1845], ["O", 0.7785, 0.4728, 0.216], ["B", 0.3889, 0.5722, 0.6458], ["B", 0.8267, 0.5096, 0.8038], ["O", 0.7735, 0.3512, 0.0635], ["Y", 0.7361, 0.5577, 0.0456], ["O", 0.2686, 0.3199, 0.2215], ["O", 0.0451, 0.7012, 0.3092], ["O", 0.8693, 0.1728, 0.0666], ["O", 0.3009, 0.9216, 0.6406], ["O", 0.1402, 0.7014, 0.1236], ["Y", 0.1966, 0.0871, 0.7366], ["O", 0.5599, 0.3918, 0.5573], ["O", 0.2628, 0.9913, 0.3855], ["Y", 0.6134, 0.8618, 0.5774], ["O", 0.452, 0.5177, 0.7291], ["O", 0.0142, 0.4286, 0.4256], ["B", 0.8112, 0.2579, 0.0061], ["O", 0.1222, 0.4197, 0.8393], ["O", 0.6316, 0.5997, 0.8853], ["O", 0.6288, 0.9368, 0.3512], ["O", 0.343, 0.0217, 0.2027], ["O", 0.8053, 0.8268, 0.5753], ["B", 0.0752, 0.3228, 0.8042], ["Y", 0.4654, 0.9071, 0.9371], ["O", 0.0506, 0.7134, 0.8608], ["O", 0.7712, 0.7086, 0.3156], ["Y", 0.6316, 0.5618, 0.5983], ["B", 0.8974, 0.2055, 0.8325], ["B", 0.6673, 0.8022, 0.013], ["Y", 0.1128, 0.2842, 0.5188], ["B", 0.5943, 0.0762, 0.0352], ["B", 0.2656, 0.4103, 0.1412], ["Y", 0.0769, 0.7643, 0.4945], ["O", 0.6143, 0.7109, 0.4518], ["O", 0.341, 0.8361, 0.2802], ["O", 0.1161, 0.9014, 0.1092], ["O", 0.2181, 0.1272, 0.528], ["O", 0.4402, 0.861, 0.5063], ["O", 0.0062, 0.0518, 0.6921], ["B", 0.2208, 0.4736, 0.6194], ["O", 0.0236, 0.9375, 0.4611], ["O", 0.5534, 0.5309, 0.0928], ["B", 0.7959, 0.0814, 0.0873], ["B", 0.1747, 0.8076, 0.0865], ["O", 0.7506, 0.7393, 0.0625], ["O", 0.3291, 0.2062, 0.7932], ["O", 0.9648, 0.1792, 0.5354], ["O", 0.8432, 0.939, 0.7406], ["B", 0.3324, 0.8559, 0.545], ["B", 0.3164, 0.7138, 0.9618], ["O", 0.9787, 0.7996, 0.6854], ["B", 0.704, 0.2369, 0.3353], ["B", 0.5856, 0.1446, 0.609], ["O", 0.5357, 0.1971, 0.5152], ["O", 0.5794, 0.1994, 0.7112], ["O", 0.2589, 0.7764, 0.5028], ["O", 0.6044, 0.0502, 0.9246], ["Y", 0.9036, 0.5614, 0.3314], ["O", 0.1034, 0.4696, 0.5999], ["Y", 0.0201, 0.026, 0.0286], ["O", 0.9704, 0.6016, 0.1497], ["B", 0.377, 0.9313, 0.7327], ["B", 0.9461, 0.9966, 0.7865], ["O", 0.4337, 0.3467, 0.8837], ["Y", 0.7135, 0.0864, 0.7819], ["Y", 0.4362, 0.3284, 0.6909], ["O", 0.2804, 0.379, 0.5911], ["O", 0.8701, 0.5238, 0.9022], ["B", 0.0505, 0.6726, 0.1959], ["O", 0.645, 0.3188, 0.3922], ["B", 0.2256, 0.0961, 0.4174], ["B", 0.6357, 0.7014, 0.8283], ["O", 0.4844, 0.0699, 0.0772], ["B", 0.0197, 0.802, 0.8029], ["O", 0.6825, 0.1085, 0.1036], ["B", 0.2092, 0.2219, 0.2263], ["O", 0.9847, 0.608, 0.5096], ["O", 0.17, 0.4446, 0.0953], ["O", 0.8652, 0.1965, 0.7121], ["O", 0.4524, 0.5741, 0.2677], ["B", 0.8718, 0.8524, 0.6609], ["O", 0.7501, 0.5654, 0.452], ["O", 0.165, 0.1689, 0.128], ["B", 0.7109, 0.6641, 0.4048], ["O", 0.1089, 0.2574, 0.711], ["O", 0.7888, 0.2427, 0.8935], ["O", 0.6444, 0.8021, 0.8959], ["O", 0.4887, 0.9064, 0.7351], ["Y", 0.4462, 0.5293, 0.9292], ["O", 0.7807, 0.4957, 0.7089], ["O", 0.9825, 0.2793, 0.8663], ["O", 0.2688, 0.6114, 0.9444], ["B", 0.2101, 0.176, 0.0153], ["O", 0.6459, 0.0462, 0.605], ["O", 0.6328, 0.7143, 0.714], ["B", 0.3148, 0.9444, 0.2901], ["O", 0.4269, 0.7259, 0.9266], ["O", 0.3725, 0.4603, 0.1155], ["O", 0.1863, 0.1782, 0.3359], ["O", 0.0191, 0.916, 0.8471], ["B", 0.9482, 0.1458, 0.6403], ["O", 0.5177, 0.0915, 0.2778], ["Y", 0.0892, 0.5528, 0.9661], ["B", 0.58, 0.3047, 0.4872], ["O", 0.7753, 0.2704, 0.2499], ["O", 0.6974, 0.1247, 0.3599], ["O", 0.8823, 0.9647, 0.3047], ["O", 0.2698, 0.5728, 0.6534]]}, "structure_after_r2scan": {"lattice_angstrom": [[11.531, -0.009, -0.18], [-0.009, 12.174, -0.091], [-0.18, -0.091, 11.426]], "sites_fractional": [["B", 0.9621, 0.9703, 0.4037], ["O", 0.3064, 0.2477, 0.9985], ["O", 0.1613, 0.1157, 0.9322], ["O", 0.8464, 0.9826, 0.0977], ["B", 0.3589, 0.2691, 0.8941], ["B", 0.4692, 0.523, 0.1722], ["O", 0.6119, 0.8707, 0.0873], ["Y", 0.409, 0.7107, 0.3838], ["B", 0.6163, 0.0487, 0.3402], ["B", 0.029, 0.4976, 0.515], ["Y", 0.7568, 0.8688, 0.2321], ["O", 0.9085, 0.0764, 0.8682], ["O", 0.2643, 0.8003, 0.0141], ["O", 0.4322, 0.6156, 0.5525], ["O", 0.3334, 0.9782, 0.8295], ["B", 0.4473, 0.0525, 0.1893], ["B", 0.7756, 0.3586, 0.1837], ["O", 0.78, 0.4631, 0.2182], ["B", 0.383, 0.5711, 0.6447], ["B", 0.8248, 0.5066, 0.804], ["O", 0.7723, 0.3439, 0.0605], ["Y", 0.7531, 0.5704, 0.057], ["O", 0.2713, 0.3262, 0.2256], ["O", 0.0257, 0.7077, 0.3042], ["O", 0.8726, 0.1717, 0.0692], ["O", 0.2996, 0.9256, 0.6381], ["O", 0.1238, 0.701, 0.1172], ["Y", 0.2052, 0.0901, 0.7329], ["O", 0.5555, 0.3944, 0.5505], ["O", 0.2644, 0.9986, 0.3839], ["Y", 0.6149, 0.8657, 0.5682], ["O", 0.4544, 0.5189, 0.7265], ["O", 0.0052, 0.4247, 0.4253], ["B", 0.811, 0.252, 0.0053], ["O", 0.1211, 0.4115, 0.8422], ["O", 0.6415, 0.6084, 0.8873], ["O", 0.6387, 0.9415, 0.361], ["O", 0.3389, 0.0122, 0.1932], ["O", 0.8134, 0.8305, 0.5539], ["B", 0.0742, 0.3158, 0.8065], ["Y", 0.4705, 0.9007, 0.9395], ["O", 0.0496, 0.7155, 0.8634], ["O", 0.7598, 0.7021, 0.304], ["Y", 0.6225, 0.5649, 0.595], ["B", 0.8973, 0.1979, 0.8306], ["B", 0.6773, 0.8057, 0.0168], ["Y", 0.11, 0.2814, 0.5171], ["B", 0.5975, 0.072, 0.0384], ["B", 0.2703, 0.4143, 0.1444], ["Y", 0.0666, 0.7638, 0.4956], ["O", 0.6067, 0.7134, 0.4469], ["O", 0.3244, 0.8372, 0.2779], ["O", 0.1132, 0.896, 0.1101], ["O", 0.2283, 0.1325, 0.5333], ["O", 0.4356, 0.8594, 0.502], ["O", 0.0102, 0.0468, 0.6921], ["B", 0.215, 0.4684, 0.626], ["O", 0.0412, 0.9396, 0.4743], ["O", 0.5621, 0.5376, 0.0983], ["B", 0.8014, 0.083, 0.0955], ["B", 0.1666, 0.8027, 0.0834], ["O", 0.7664, 0.7482, 0.0643], ["O", 0.3379, 0.2096, 0.7933], ["O", 0.9692, 0.1654, 0.5273], ["O", 0.8409, 0.9393, 0.7297], ["B", 0.3272, 0.8571, 0.5429], ["B", 0.3151, 0.7101, 0.9608], ["O", 0.9773, 0.7994, 0.6839], ["B", 0.6996, 0.2361, 0.3331], ["B", 0.5777, 0.1492, 0.6029], ["O", 0.5232, 0.205, 0.5105], ["O", 0.5831, 0.2029, 0.709], ["O", 0.2504, 0.7779, 0.5043], ["O", 0.6108, 0.042, 0.9261], ["Y", 0.8975, 0.5604, 0.3347], ["O", 0.0951, 0.4579, 0.6085], ["Y", 0.0269, 0.026, 0.0305], ["O", 0.9521, 0.6016, 0.1421], ["B", 0.3818, 0.9349, 0.7313], ["B", 0.9467, 0.9937, 0.7848], ["O", 0.4347, 0.3552, 0.8865], ["Y", 0.7091, 0.0822, 0.7776], ["Y", 0.44, 0.3307, 0.6907], ["O", 0.2779, 0.3796, 0.5936], ["O", 0.8753, 0.5209, 0.9042], ["B", 0.0324, 0.6755, 0.1889], ["O", 0.6312, 0.3158, 0.3799], ["B", 0.2338, 0.1015, 0.4194], ["B", 0.6436, 0.7056, 0.8275], ["O", 0.4848, 0.0638, 0.0752], ["B", 0.0185, 0.8026, 0.8065], ["O", 0.6853, 0.1057, 0.1125], ["B", 0.2144, 0.2297, 0.2286], ["O", 0.9925, 0.6021, 0.511], ["O", 0.1717, 0.4532, 0.1015], ["O", 0.8664, 0.1871, 0.7055], ["O", 0.4537, 0.5756, 0.2731], ["B", 0.873, 0.8545, 0.651], ["O", 0.7433, 0.5706, 0.4494], ["O", 0.1692, 0.1744, 0.1289], ["B", 0.7014, 0.6641, 0.3979], ["O", 0.1075, 0.2523, 0.7107], ["O", 0.7866, 0.233, 0.8891], ["O", 0.648, 0.8042, 0.8969], ["O", 0.4938, 0.9037, 0.7342], ["Y", 0.4535, 0.5343, 0.93], ["O", 0.775, 0.4922, 0.7063], ["O", 0.9833, 0.271, 0.8696], ["O", 0.2714, 0.608, 0.9436], ["B", 0.2142, 0.18, 0.0144], ["O", 0.6283, 0.0487, 0.5963], ["O", 0.6413, 0.7164, 0.7097], ["B", 0.3072, 0.9442, 0.2858], ["O", 0.427, 0.7251, 0.9265], ["O", 0.3808, 0.4572, 0.1173], ["O", 0.1954, 0.1856, 0.3397], ["O", 0.0166, 0.9134, 0.8505], ["B", 0.9513, 0.1367, 0.6362], ["O", 0.5133, 0.0805, 0.2843], ["Y", 0.0894, 0.5511, 0.9619], ["B", 0.5698, 0.3075, 0.4794], ["O", 0.7768, 0.2683, 0.2521], ["O", 0.6974, 0.1291, 0.3648], ["O", 0.8873, 0.9813, 0.3235], ["O", 0.2623, 0.5678, 0.6563]]}, "run_times": ["r²SCAN and HSE06 on the channel's crystal in our DFT code (8 atoms): 8 s on 16 vCPUs (Intel Xeon).", "melt, quench and vibrations of the glass with PET-MAD, 6 runs (125 atoms): 1,434 to 1,742 s each on 4 vCPUs (Intel Xeon).", "r²SCAN relaxation of the glass in our DFT code, 6 runs (125 atoms): 213 to 490 s each on 16 vCPUs (AMD EPYC, Intel Xeon).", "levels of the glass in our DFT code, once with HSE06 and twice with dielectric-dependent PBE0, 6 runs (125 atoms): 249 to 910 s each on 16 vCPUs (AMD EPYC, Intel Xeon).", "melt and quench of the insulator on the channel with PET-MAD, 10 runs (290 atoms): 879 to 3,133 s each on 16 vCPUs (AMD EPYC, Intel Xeon).", "r²SCAN relaxation of the stack in our DFT code, 10 runs (386 atoms): 173 to 389 s each on 16 vCPUs (AMD EPYC, Intel Xeon)."]}